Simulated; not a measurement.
{"formula": "KZnAsCl6", "space_group": "P312", "property": "band gap", "method": {"name": "HSE06, without phonons or spin–orbit coupling, but for the values that name the coupling", "program": "dft"}, "notes": ["HSE06's band edges were sought on its k-mesh, at points where the ground state's bands lie at or near their edges, and where its own levels pointed to a narrower gap. So a place that symmetry doesn't fix is usually taken from those bands, and is only rough.", "The change that spin–orbit coupling makes to the gap is from HSE06 made self-consistent with it.", "Coordinates of k are in the reciprocal axes of the conventional cell."], "structure": {"cell": {"a": 6.411, "c": 6.765}, "sites": [["K", "1a", 0, 0, 0], ["Zn", "1d", "1/3", "2/3", 0.5], ["As", "1f", "2/3", "1/3", 0.5], ["Cl", "6l", 0.0057, 0.372, 0.2901]], "relaxed_in": "r²SCAN+rVV10", "starting_structure": "a calculated one from the Alexandria database"}, "values": {"band_gap_eV": 4.41, "gap_type": "direct", "valence_top_at": "near k = (0.67, −0.33, 0.22)", "conduction_bottom_at": "near k = (0.67, −0.33, 0.22)", "least_direct_gap_eV": 4.41, "band_gap_with_spin_orbit_eV": 4.3, "least_direct_gap_with_spin_orbit_eV": 4.3}, "ground_state": {"method": "r²SCAN+rVV10", "program": "dft", "energy_above_hull_meV_per_atom": 65, "band_gap_eV": 3.73, "magnetic_order": "none"}, "notes_on_the_results": {"notes": ["The valence bands are as high at a point near k = (0.29, −0.14, 0.44), to within 0.01 eV."], "on_the_method": {"known_error": "In our tests on ten ionic halides to which it gave 4 to 6 eV, HSE06 was 1.1 to 2.6 eV narrower than the measured band gap."}}, "run_times": {"this_property": ["HSE06 single point with band energies (9 atoms, 3×3×3 k-mesh, bands at 5 k-points): 33 s on 16 vCPUs (Intel Xeon).", "r²SCAN+SOC single point with band energies (9 atoms, 3×3×3 k-mesh, with a search for the band edges over many further k-points): 26 s on 16 vCPUs (Intel Xeon).", "HSE06+SOC single point with band energies (9 atoms, 3×3×3 k-mesh, bands at 3 k-points): 3.6 min on 16 vCPUs (Intel Xeon).", "r²SCAN single point, 2 runs (9 atoms): 12 s (4×4×4 k-mesh) and 19 s (192 k-points) on 4 vCPUs (Intel Xeon).", "r²SCAN single point with band energies, 3 runs (9 atoms, 4×4×4 k-mesh): from 19 s (bands at 24 k-points) to 34 s (bands at 36 k-points) on 4 vCPUs (Intel Xeon), summing to 80 s.", "Together these used 82 vCPU-minutes."]}}